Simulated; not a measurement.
{"formula": "Ni5RhPt6", "space_group": "Immm", "property": "electric field gradients and quadrupole couplings", "method": {"name": "r²SCAN", "program": "our DFT code", "known_error": "These runs use our DFT code's usual PAW data, as the ground state did."}, "notes": ["The gradients are for atoms at rest. Vzz is the tensor's principal value of largest size. A coupling is the size of eQVzz/h, for the isotope's tabulated quadrupole moment Q (Stone, IAEA, INDC(NDS)-0833, 2021). A site's number counts its element's sites in the structure's order.", "Spin–orbit coupling is left out, which can move the gradients at and beside Pt. In our tests it moved some heavy elements' by next to nothing, and Bi's in Bi₂Se₃ by over half.", "The gradients are those of the magnetic state, whose order, uneven filling of the orbitals or slight distortion can give a site a gradient or an asymmetry that the structure's symmetry forbids. Where it makes a site's atoms differ, the largest is given. An NQR line leaves out the hyperfine field of that order, which would split it.", "The remaining notes are on the crystal's structure and ground state.", "The magnetic orders were compared without spin–orbit coupling, which is strong on Rh, and can change which is lowest.", "r²SCAN can give a metal moments that are too large, or that the real one lacks, and can choose the wrong order."], "caution": "Some of these results are doubtful; see the notes after them.", "values": {"sites": {"Ni1": {"Vzz_1e21_V_per_m2": 3.72, "asymmetry": 0.64, "isotope": "61Ni", "quadrupole_coupling_size_MHz": 14.6, "highest_NQR_line_MHz": 7.77}, "Ni2": {"Vzz_1e21_V_per_m2": 0.68, "asymmetry": 0.02, "isotope": "61Ni", "quadrupole_coupling_size_MHz": 2.65, "highest_NQR_line_MHz": 1.33}, "Ni3": {"Vzz_1e21_V_per_m2": 3.36, "asymmetry": 0.04, "isotope": "61Ni", "quadrupole_coupling_size_MHz": 13.2, "highest_NQR_line_MHz": 6.59}, "Rh": {"Vzz_1e21_V_per_m2": 2.37, "asymmetry": 0.9}, "Pt1": {"Vzz_1e21_V_per_m2": -4.59, "asymmetry": 0.64, "Vzz_axis": "along a"}, "Pt2": {"Vzz_1e21_V_per_m2": 4.04, "asymmetry": 0.77, "Vzz_axis": "along b"}}}, "structure": {"cell": {"a": 3.828, "b": 7.315, "c": 11.48}, "sites": [["Ni", "2a", 0, 0, 0], ["Ni", "4i", 0, 0, 0.3385], ["Ni", "4j", 0.5, 0, 0.1711], ["Rh", "2d", 0.5, 0, 0.5], ["Pt", "4h", 0, 0.2624, 0.5], ["Pt", "8l", 0, 0.2428, 0.168]], "relaxed_in": "r²SCAN", "starting_structure": "a calculated one from the Alexandria database"}, "ground_state": {"method": "r²SCAN", "program": "our DFT code", "energy_above_hull_meV_per_atom": 8, "magnetic_order": "ferromagnetic"}, "notes_on_the_results": {"notes": ["By Löwdin's projections in our DFT code, Pt1's d orbitals hold 8.99 electrons, and dxy + dx²−y² − (dxz + dyz)/2 − dz² is +0.04, with z along the axis of Vzz; Pt2's d orbitals hold 9.00 electrons, and dxy + dx²−y² − (dxz + dyz)/2 − dz² is −0.09, with z along the axis of Vzz. These counts move charge from anions to cations, so they compare only between sites with like neighbours, and to about 0.03 electron. A positive imbalance makes Vzz more positive, but uneven p orbitals, which aren't counted, often outweigh it.", "The gradient at Pt1 and Pt2 is what is left of large parts that cancel.", "The gradient at Ni1, Ni2 and Ni3 is less sure than the known error says. In our repeats of gradients over 0.3 × 10²¹ V/m² that passed our other checks, our DFT code's and VASP's sizes differed by over a quarter at 17 of 48 sites of Ni, against 4% of the sites of most other elements.", "At Ni1, Ni2, Ni3 and Rh, a coarser mesh of k-points may change the gradient by up to a quarter, or by 0.04 × 10²¹ V/m² where it is small.", "We haven't compared a gradient at Pt1 and Pt2 with measurement, so the known error doesn't cover it.", "Where the asymmetry is near 1, Vzz's sign and axis say little."]}, "run_times": {"this_property": ["Our DFT code, r²SCAN single point with electric field gradients (12 atoms, 1,152 k-points, spin-polarised): 2.5 min on 16 vCPUs (Intel Xeon).", "Our DFT code, r²SCAN single point with electric field gradients on a coarser k-mesh as a check (12 atoms, 540 k-points, spin-polarised): 78 s on 16 vCPUs (Intel Xeon).", "Our DFT code, r²SCAN single point (12 atoms, 540 k-points, spin-polarised): 62 s on 16 vCPUs (AMD EPYC).", "Together these used 77 vCPU-minutes."]}}